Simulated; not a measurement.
{"formula": "Ba2CrNpO6", "space_group": "Fm-3m", "property": "Bader charges", "method": {"name": "r²SCAN+U (U = 1 eV on Cr and 1 eV on Np), with Bader's analysis of the density", "program": "our DFT code", "known_error": "In our tests on over 100 crystals, our DFT code's and VASP's mean charges of an element differed by 0.01 e in the median, and by about 0.3 e at most, in perchlorates, where our DFT code's match a calculation with all the electrons."}, "notes": ["A Bader charge is not an oxidation state: in a salt it's usually smaller, and in an alloy it also counts how the atoms share the space.", "Our own script averages the atoms' charges, and gives any maximum of the density on a bond between two like atoms of a non-metal or metalloid to those atoms.", "The values leave out spin–orbit coupling.", "The remaining notes are on the crystal's structure and ground state.", "The ground state's moments on neptunium are the spins alone, without the orbital moments that spin–orbit coupling brings. The real moments on neptunium, and their order, may be quite different, or they may vanish.", "In our tests on oxides, the gap in r²SCAN with a U missed measured ones by 0.5 eV on average, and was about as often too wide as too narrow.", "With spin–orbit coupling a gap in r²SCAN+U is usually too narrow, so it needn't be nearer the real one than the gap without.", "r²SCAN+U can choose the wrong magnetic order, or give one to a crystal that really has none."], "caution": "The crystal's structure or ground state is in some doubt; see the notes after the results.", "structure": {"cell": {"a": 8.305}, "sites": [["Ba", "8c", 0.25, 0.25, 0.25], ["Cr", "4a", 0, 0, 0], ["Np", "4b", 0.5, 0.5, 0.5], ["O", "24e", 0.2427, 0, 0]], "relaxed_in": "r²SCAN+U (U = 1 eV on Cr and 1 eV on Np)", "starting_structure": "a calculated one from the Alexandria database"}, "values": {"mean_charges_e": {"Ba": 1.58, "Cr": 1.88, "Np": 2.61, "O": -1.28}, "mean_basin_volumes_Å3": {"Ba": 21.9, "Cr": 7.8, "Np": 14.2, "O": 12.9}}, "ground_state": {"method": "r²SCAN+U", "program": "our DFT code", "energy_above_hull_meV_per_atom": 0, "magnetic_order": "ferrimagnetic"}, "notes_on_the_results": {"notes": ["The remaining notes are on the crystal's structure and ground state.", "An order of the f orbitals strains the crystal by up to 0.4%, which is averaged out in the structure that is given."]}, "run_times": {"this_property": ["Our DFT code, r²SCAN+U single point with Bader charges (10 atoms, 320 k-points, spin-polarised): 44 s on 4 vCPUs (Intel Xeon)."]}}